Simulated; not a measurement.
{"formula": "CsMgZnCl5", "space_group": "C2/c", "property": "spin–orbit splittings at the band edges", "method": {"name": "r²SCAN with spin–orbit coupling", "program": "dft", "known_error": "In our tests on 11 semiconductors with no atom heavier than tellurium, r²SCAN's split-off energies were typically 5% under the measured ones (in Carrier and Wei, arXiv:cond-mat/0403409), while its gaps are usually too narrow, and its spin splittings have had only one test against measurement (Sakano et al., arXiv:1205.3005)."}, "notes": ["The bands, and so the gap, were made self-consistent with spin–orbit coupling, with no atom moved.", "The crystal has an inversion, which with time reversal keeps every level twofold, so no band's spins are split.", "The remaining notes are on the crystal's structure and ground state.", "The gap of a halide in r²SCAN+rVV10 is typically 25 to 35% too narrow, by our tests."], "values": {"r²SCAN_gap_without_the_coupling_eV": 5.08, "r²SCAN_gap_with_the_coupling_eV": 5.06, "valence_top_at": "Γ", "conduction_bottom_at": "Γ", "valence_spin_splitting_meV": 0, "valence_spin_splitting_coefficient_α_eV_Å": 0, "conduction_spin_splitting_meV": 0, "conduction_spin_splitting_coefficient_α_eV_Å": 0}, "structure": {"cell": {"a": 8.82, "b": 11.745, "c": 9.09, "beta": 111.57}, "sites": [["Cs", "4e", 0, 0.3488, 0.25], ["Mg", "4a", 0, 0, 0], ["Zn", "4e", 0, 0.6944, 0.25], ["Cl", "4e", 0, 0.0624, 0.25], ["Cl", "8f", 0.1026, 0.196, 0.6027], ["Cl", "8f", 0.1965, 0.4131, 0.933]], "relaxed_in": "r²SCAN+rVV10", "starting_structure": "a calculated one from the Alexandria database"}, "ground_state": {"method": "r²SCAN+rVV10", "program": "dft", "energy_above_hull_meV_per_atom": 46, "magnetic_order": "none"}, "notes_on_the_results": {"notes": ["Without the coupling, neither edge is a threefold level that lies clear of the other bands, so no split-off energy is given."]}, "run_times": {"this_property": ["r²SCAN single point (16 atoms, 3×3×3 k-mesh): 8 s on 4 vCPUs (Intel Xeon).", "r²SCAN single point (16 atoms, 100 k-points): 17 s on 16 vCPUs (Intel Xeon).", "r²SCAN single point with band energies (16 atoms, 3×3×3 k-mesh, bands at 55 k-points): 9 s on 16 vCPUs (Intel Xeon).", "r²SCAN single point with band energies, 2 runs (16 atoms, 3×3×3 k-mesh): 16 s (bands at 15 k-points) and 16 s (bands at 17 k-points) on 4 vCPUs (Intel Xeon).", "r²SCAN+SOC single point with band energies (16 atoms, 3×3×3 k-mesh, with a search for the band edges over many further k-points): 15 s on 16 vCPUs (Intel Xeon).", "Together these used 14 vCPU-minutes."]}}